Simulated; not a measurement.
{"formula": "Ba7Nb4MoO20", "space_group": "P3m1", "property": "orbital make-up of the electronic states", "method": {"name": "r²SCAN, with Löwdin's projections of the states", "program": "our DFT code", "known_error": "In our tests on 61 crystals, our DFT code and VASP agreed within 0.05 eV on a centre and 1 point on a share nine times in ten, but another choice of orbitals often changes a share by 10 to 60% of itself, and typically moves a centre by 0.1 eV, or by 0.3 for an early metal's d and 0.7 for a metal's p."}, "notes": ["Our DFT code projects the states on free atoms' orbitals, made orthogonal by Löwdin's method, and our own script averages over energy, so counts and shares are approximate.", "A shell's centre is the mean energy of the middle 80% of its filled states, over all its element's atoms, and its marks are the means around their 10% and 90% points. Its count includes its share of the bonds, so a formally empty shell has one too.", "What a shell has below the lowest energy that is counted, as in the 2s bands of N, O and F, is left out, so its count can be short.", "Energies are from the valence-band top, and states are counted down to −12 eV, or −17 for Ba 5p. A shell may have gaps between its marks, so its centre is a mean and needn't be a level. Weight in a distant band can pull a mark far out, and the centre too.", "The shares of the highest filled and the lowest empty state are means over any states that are degenerate with them. Those within 0.3 eV can differ, since a flatter band nearby can outweigh that state.", "The rest of the states lies in shells that aren't named, such as most elements' outer s, or in no orbital, as between the atoms. Most metals' empty p shells aren't projected on, so their neighbours' counts and shares take in part of that weight.", "The empty d shell of Ba is projected on for the shares, and not for the counts.", "The d shell of Ba is wide enough to take in part of the neighbours' states, so its weight in the filled states can be too high.", "These states are calculated without spin–orbit coupling, which would split Ba 5p.", "The remaining notes are on the crystal's structure and ground state.", "The gap in r²SCAN is typically 20 to 30% too narrow, by our tests."], "structure": {"cell": {"a": 5.88, "c": 16.598}, "sites": [["Ba", "1a", 0, 0, 0], ["Ba", "1a", 0, 0, 0.2677], ["Ba", "1a", 0, 0, 0.5631], ["Ba", "1b", "1/3", "2/3", 0.4521], ["Ba", "1b", "1/3", "2/3", 0.7016], ["Ba", "1c", "2/3", "1/3", 0.0977], ["Ba", "1c", "2/3", "1/3", 0.8483], ["Nb", "1a", 0, 0, 0.7767], ["Nb", "1b", "1/3", "2/3", 0.179], ["Nb", "1b", "1/3", "2/3", 0.9257], ["Nb", "1c", "2/3", "1/3", 0.6245], ["Mo", "1c", "2/3", "1/3", 0.3702], ["O", "1b", "1/3", "2/3", 0.2908], ["O", "1c", "2/3", "1/3", 0.2637], ["O", "3d", 0.1625, 0.8375, 0.1428], ["O", "3d", 0.1632, 0.8368, 0.8422], ["O", "3d", 0.4946, 0.5054, 0.9784], ["O", "3d", 0.5061, 0.4939, 0.5695], ["O", "3d", 0.831, 0.169, 0.4046], ["O", "3d", 0.8375, 0.1625, 0.7053]], "relaxed_in": "r²SCAN", "starting_structure": "a calculated one from the Materials Project"}, "values": {"filled_shells": {"Ba 5p": {"electrons_per_atom": 5.9, "centre_eV": -10.7, "lower_mark_eV": -11.3, "upper_mark_eV": -9.3}, "Nb 4d": {"electrons_per_atom": 2.7, "centre_eV": -3.19, "lower_mark_eV": -4.4, "upper_mark_eV": -2.2}, "Mo 4d": {"electrons_per_atom": 3.5, "centre_eV": -5.13, "lower_mark_eV": -5.5, "upper_mark_eV": -4.9}, "O 2p": {"electrons_per_atom": 5.0, "centre_eV": -2.16, "lower_mark_eV": -4.3, "upper_mark_eV": -0.6}}, "shares_within_0.3_eV_of_the_valence_band_top_percent": {"O 2p": 97, "Ba 5d": 2, "the rest": 1}, "shares_within_0.3_eV_of_the_conduction_band_bottom_percent": {"Mo 4d": 56, "O 2p": 36, "Ba 5d": 4, "the rest": 4}, "shares_of_the_highest_filled_state_percent": {"O 2p": 99, "the rest": 1}, "shares_of_the_lowest_empty_state_percent": {"Mo 4d": 55, "O 2p": 33, "Ba 5d": 4, "Nb 4d": 1, "the rest": 6}}, "ground_state": {"method": "r²SCAN", "program": "our DFT code", "energy_above_hull_meV_per_atom": 7, "magnetic_order": "none"}, "notes_on_the_results": {"notes": ["The highest energy at which Ba 5p holds most of the states is −9.95 eV, and the next band begins 4.40 eV above that."]}, "run_times": {"this_property": ["Our DFT code, r²SCAN single point with density of states, 2 runs (32 atoms, 75 k-points, 484-point k-mesh for the density of states): 85 to 94 s each on 16 vCPUs (AMD EPYC).", "Of these, the runs added for the analysis of the shells (methods run: r²SCAN) used 23 vCPU-minutes.", "Of these, the runs added for the analysis of the band edges (methods run: r²SCAN) used 25 vCPU-minutes.", "A calculation may also rest on runs that weren't added for it."]}}